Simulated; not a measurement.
{"material": "amorphous Be₀.₉Ba₀.₁O₀.₈₆N₀.₁ on monolayer MoSe₂", "family": "amorphous insulators on monolayer channels", "design": {"channel": "MoSe2", "host": "Be", "guest": "Ba", "share": 0.1, "nitrogen": 0.1}, "what": "one cell of amorphous Be₀.₉Ba₀.₁O₀.₈₆N₀.₁", "formula": "Ba7Be66N6O64", "method": "Quenched from the melt with the learned potential PET-MAD, which also gave the vibrations, and relaxed with its cell in r²SCAN (our DFT code). The gap with vibrations is from one snapshot, so its difference from the gap at rest is noisy. A gap is at Γ. It passes over one filled level for every 20 anions, and up to as many empty ones that are spread over fewer than ten atoms. The optical permittivity is from r²SCAN in VASP.", "check_against_measurements": {"summary": "This method failed its check, against 20 barriers for holes by photoemission on MoS₂ and WS₂ of one or more layers. A change of insulator was 1.31 eV off (root mean square), where 0.5 was allowed and predicting no change gives 1.28. The values were 1.0 eV off, and the worst, one each of TiO₂ and ZnO, 2.5 eV. Three changes of channel on silica were 0.95 eV off, against 0.57. Six conduction edges by internal photoemission were from 0.4 eV too low to 1.4 eV too high. These figures are from before hydrogen was tethered to the anions in the melt. The channel's gap, which the barrier for electrons subtracts, is unchecked, as are the density, the permittivity and the bonds.", "properties": {}}, "caveats": ["By our own rule, a cell is partly crystallised if its cations' strongest Bragg peak is over half a perfect crystal's. Glassy ones have 0.15 to 0.4 of it, and some lie between.", "The hybrid's gaps of these glasses can miss those of real films by about 2 eV either way. Silica's is 9.9 eV against a measured 8.9 (Afanas'ev and Stesmans, 2000)."], "quench_ps": 15.0, "partly_crystallised": false, "density_g_cm3": 3.123, "optical_permittivity_zz": 2.923, "gap_ev": {"r2scan": 4.483, "hse06": 5.425, "dielectric_dependent_pbe0": 6.951, "dielectric_dependent_pbe0_with_vibrations": 6.986}, "cations": {"Ba": {"anions_around": 7.143, "median_bond_angstrom": 2.826}, "Be": {"anions_around": 3.47, "median_bond_angstrom": 1.614}}, "largest_force_left_ev_angstrom": 0.046, "structure_from_learned_potential": {"lattice_angstrom": [[11.239, 0.0, 0.0], [0.0, 11.239, 0.0], [0.0, 0.0, 11.239]], "sites_fractional": [["Be", 0.4841, 0.9439, 0.5004], ["O", 0.8143, 0.9967, 0.584], ["O", 0.3747, 0.3455, 0.0064], ["O", 0.9957, 0.116, 0.9113], ["O", 0.3761, 0.9433, 0.1195], ["Be", 0.1849, 0.6545, 0.9763], ["Be", 0.7307, 0.7013, 0.0802], ["Be", 0.0165, 0.4461, 0.383], ["Be", 0.6883, 0.9378, 0.0813], ["O", 0.9401, 0.3626, 0.3006], ["Be", 0.6621, 0.3187, 0.5252], ["O", 0.3765, 0.4475, 0.5278], ["O", 0.1878, 0.3508, 0.6443], ["Be", 0.2629, 0.0183, 0.1396], ["Be", 0.2565, 0.9899, 0.5901], ["O", 0.1972, 0.1092, 0.6502], ["O", 0.2391, 0.7705, 0.3361], ["O", 0.0914, 0.7439, 0.7897], ["Ba", 0.644, 0.7637, 0.3673], ["Be", 0.4745, 0.9593, 0.2288], ["O", 0.1263, 0.9805, 0.1033], ["Ba", 0.4185, 0.9557, 0.8084], ["Be", 0.9934, 0.7391, 0.8936], ["Be", 0.7052, 0.9781, 0.8304], ["Be", 0.8859, 0.5347, 0.2783], ["Be", 0.3396, 0.2088, 0.2804], ["O", 0.4052, 0.0374, 0.5646], ["O", 0.9391, 0.3828, 0.563], ["Be", 0.7174, 0.0597, 0.2628], ["O", 0.5825, 0.8705, 0.5677], ["O", 0.4379, 0.5051, 0.1208], ["Be", 0.0688, 0.0937, 0.6879], ["Be", 0.4791, 0.3589, 0.566], ["Be", 0.2856, 0.2722, 0.939], ["Be", 0.6147, 0.428, 0.8896], ["O", 0.7969, 0.0982, 0.8019], ["Be", 0.3707, 0.3801, 0.1445], ["O", 0.1595, 0.2746, 0.9899], ["O", 0.6635, 0.4116, 0.0339], ["Be", 0.3335, 0.69, 0.2988], ["O", 0.2337, 0.3893, 0.2025], ["O", 0.759, 0.8673, 0.7452], ["N", 0.2434, 0.1484, 0.1935], ["Be", 0.8609, 0.1355, 0.9141], ["Be", 0.6798, 0.463, 0.3311], ["Be", 0.6047, 0.5676, 0.5978], ["O", 0.4546, 0.705, 0.2336], ["O", 0.506, 0.6365, 0.5249], ["Be", 0.0705, 0.4472, 0.5737], ["Be", 0.0511, 0.1933, 0.0067], ["O", 0.4425, 0.2905, 0.2345], ["Ba", 0.0458, 0.4168, 0.8306], ["Be", 0.978, 0.9281, 0.0885], ["N", 0.5463, 0.2636, 0.465], ["O", 0.793, 0.9673, 0.3424], ["O", 0.4473, 0.7553, 0.9907], ["O", 0.6135, 0.6387, 0.0858], ["N", 0.4316, 0.9393, 0.3636], ["Be", 0.8019, 0.5743, 0.8756], ["O", 0.689, 0.6644, 0.6413], ["Be", 0.1585, 0.8621, 0.762], ["O", 0.9674, 0.1785, 0.6578], ["Be", 0.6771, 0.3744, 0.7221], ["O", 0.0631, 0.565, 0.6464], ["Ba", 0.5574, 0.1842, 0.0476], ["O", 0.736, 0.4639, 0.8213], ["Be", 0.489, 0.6734, 0.8819], ["Be", 0.1095, 0.103, 0.1676], ["Be", 0.8838, 0.8911, 0.6657], ["Be", 0.9981, 0.6762, 0.7011], ["Be", 0.6807, 0.9444, 0.642], ["O", 0.5998, 0.4333, 0.6171], ["O", 0.6071, 0.003, 0.1927], ["Be", 0.346, 0.8234, 0.0519], ["O", 0.6502, 0.9681, 0.9551], ["O", 0.333, 0.1845, 0.415], ["Be", 0.2485, 0.4021, 0.5295], ["Be", 0.8788, 0.2546, 0.5819], ["Be", 0.8215, 0.0484, 0.4552], ["O", 0.4902, 0.7311, 0.759], ["Ba", 0.0352, 0.7543, 0.4222], ["Be", 0.2689, 0.2313, 0.6882], ["Be", 0.1858, 0.2754, 0.1361], ["O", 0.2181, 0.9764, 0.4489], ["Be", 0.4378, 0.1828, 0.5208], ["O", 0.7385, 0.2646, 0.6438], ["Be", 0.9476, 0.5518, 0.0643], ["O", 0.9178, 0.5513, 0.4128], ["Be", 0.0083, 0.7115, 0.1362], ["Be", 0.9594, 0.3306, 0.1654], ["Be", 0.5651, 0.7431, 0.6392], ["Be", 0.4388, 0.5382, 0.4461], ["Be", 0.1429, 0.8897, 0.9887], ["N", 0.146, 0.4401, 0.4349], ["O", 0.739, 0.8188, 0.1468], ["O", 0.9926, 0.8728, 0.9575], ["Ba", 0.2904, 0.6334, 0.6791], ["O", 0.7942, 0.2034, 0.0095], ["Be", 0.4509, 0.2637, 0.7711], ["O", 0.7462, 0.3881, 0.4283], ["O", 0.7669, 0.1887, 0.2419], ["O", 0.5431, 0.4794, 0.339], ["O", 0.4098, 0.2581, 0.6412], ["O", 0.9157, 0.7655, 0.6202], ["O", 0.174, 0.9529, 0.8678], ["Be", 0.8844, 0.0737, 0.6936], ["Ba", 0.0995, 0.1889, 0.4286], ["Be", 0.5101, 0.3305, 0.3473], ["O", 0.2212, 0.7793, 0.0256], ["Be", 0.6907, 0.1587, 0.728], ["Be", 0.7921, 0.3375, 0.0159], ["Be", 0.2317, 0.4621, 0.3205], ["O", 0.9913, 0.9753, 0.7258], ["Be", 0.7972, 0.7288, 0.7039], ["Be", 0.7704, 0.4948, 0.0986], ["O", 0.6144, 0.0444, 0.7214], ["O", 0.9781, 0.5962, 0.1988], ["O", 0.5077, 0.5296, 0.9094], ["Be", 0.8271, 0.2674, 0.3458], ["O", 0.3391, 0.556, 0.334], ["Be", 0.0317, 0.9843, 0.8673], ["O", 0.249, 0.8687, 0.6607], ["O", 0.8127, 0.6095, 0.0158], ["O", 0.856, 0.005, 0.1182], ["N", 0.0074, 0.1969, 0.1456], ["Be", 0.3746, 0.4877, 0.9738], ["O", 0.9684, 0.8292, 0.1927], ["O", 0.0409, 0.6474, 0.0018], ["O", 0.2617, 0.5551, 0.9243], ["Be", 0.294, 0.8839, 0.3767], ["O", 0.7551, 0.5245, 0.2376], ["Be", 0.8553, 0.4543, 0.485], ["O", 0.3321, 0.2164, 0.8265], ["Be", 0.3429, 0.0467, 0.429], ["Be", 0.5008, 0.7055, 0.1055], ["N", 0.9017, 0.4137, 0.0607], ["O", 0.886, 0.6595, 0.8089], ["O", 0.8594, 0.1811, 0.4525], ["O", 0.5776, 0.304, 0.8166], ["Be", 0.8602, 0.147, 0.1344], ["Be", 0.5602, 0.5172, 0.0487], ["Be", 0.4548, 0.5546, 0.2472], ["Be", 0.8424, 0.8971, 0.2112]]}, "structure_after_r2scan": {"lattice_angstrom": [[11.17, 0.037, -0.081], [0.037, 11.258, -0.062], [-0.081, -0.062, 11.265]], "sites_fractional": [["Be", 0.4836, 0.9431, 0.5005], ["O", 0.8138, 0.9967, 0.5829], ["O", 0.3744, 0.3445, 0.0063], ["O", 0.9957, 0.114, 0.9113], ["O", 0.3759, 0.9434, 0.1187], ["Be", 0.1836, 0.6535, 0.9779], ["Be", 0.7294, 0.7022, 0.08], ["Be", 0.0166, 0.4472, 0.3821], ["Be", 0.6829, 0.9377, 0.0794], ["O", 0.9398, 0.3627, 0.3008], ["Be", 0.6641, 0.3185, 0.5249], ["O", 0.3775, 0.4478, 0.5278], ["O", 0.1886, 0.3506, 0.6422], ["Be", 0.2623, 0.0181, 0.1387], ["Be", 0.2548, 0.9873, 0.5876], ["O", 0.1974, 0.1077, 0.6491], ["O", 0.2373, 0.7735, 0.3237], ["O", 0.0926, 0.7421, 0.7927], ["Ba", 0.6442, 0.7658, 0.3678], ["Be", 0.4746, 0.9616, 0.2277], ["O", 0.1247, 0.98, 0.1035], ["Ba", 0.4186, 0.9564, 0.8054], ["Be", 0.9929, 0.7386, 0.8953], ["Be", 0.7048, 0.9796, 0.8292], ["Be", 0.885, 0.5368, 0.2804], ["Be", 0.3406, 0.2074, 0.2803], ["O", 0.4034, 0.0359, 0.5638], ["O", 0.9404, 0.3828, 0.5655], ["Be", 0.7166, 0.0627, 0.2614], ["O", 0.5813, 0.869, 0.5689], ["O", 0.4375, 0.5038, 0.1219], ["Be", 0.0697, 0.0923, 0.6886], ["Be", 0.4803, 0.3584, 0.5657], ["Be", 0.2851, 0.2701, 0.9381], ["Be", 0.6146, 0.4281, 0.8898], ["O", 0.797, 0.099, 0.8007], ["Be", 0.3694, 0.3792, 0.145], ["O", 0.1591, 0.2731, 0.989], ["O", 0.6634, 0.4117, 0.0335], ["Be", 0.3332, 0.6903, 0.2946], ["O", 0.2326, 0.3895, 0.2014], ["O", 0.7592, 0.8687, 0.7447], ["N", 0.2436, 0.148, 0.1928], ["Be", 0.8607, 0.1347, 0.9139], ["Be", 0.6801, 0.4637, 0.3317], ["Be", 0.6053, 0.5673, 0.5974], ["O", 0.4562, 0.703, 0.2345], ["O", 0.5049, 0.6375, 0.5254], ["Be", 0.0723, 0.4465, 0.5747], ["Be", 0.0514, 0.1923, 0.006], ["O", 0.4425, 0.2897, 0.235], ["Ba", 0.0461, 0.4179, 0.8308], ["Be", 0.9781, 0.928, 0.0895], ["N", 0.5472, 0.2631, 0.4662], ["O", 0.7915, 0.97, 0.3414], ["O", 0.4479, 0.7551, 0.9914], ["O", 0.6132, 0.6374, 0.0868], ["N", 0.4325, 0.9387, 0.3623], ["Be", 0.8018, 0.5755, 0.8765], ["O", 0.6903, 0.6639, 0.6404], ["Be", 0.158, 0.8602, 0.762], ["O", 0.968, 0.1775, 0.6584], ["Be", 0.6778, 0.375, 0.7224], ["O", 0.0652, 0.5652, 0.6469], ["Ba", 0.5598, 0.1875, 0.0463], ["O", 0.736, 0.4642, 0.8229], ["Be", 0.492, 0.6735, 0.8836], ["Be", 0.1097, 0.1029, 0.1672], ["Be", 0.8837, 0.8907, 0.6654], ["Be", 0.9992, 0.6755, 0.7017], ["Be", 0.6795, 0.9447, 0.6418], ["O", 0.5993, 0.434, 0.619], ["O", 0.6054, 0.0065, 0.1903], ["Be", 0.3462, 0.8239, 0.0512], ["O", 0.6488, 0.9713, 0.9527], ["O", 0.3327, 0.183, 0.4144], ["Be", 0.2501, 0.4018, 0.5294], ["Be", 0.8797, 0.2552, 0.5829], ["Be", 0.8208, 0.0493, 0.4553], ["O", 0.4933, 0.7304, 0.7609], ["Ba", 0.0432, 0.7508, 0.4274], ["Be", 0.2695, 0.2302, 0.6862], ["Be", 0.1823, 0.2748, 0.1365], ["O", 0.2167, 0.975, 0.4457], ["Be", 0.4389, 0.1826, 0.5193], ["O", 0.74, 0.2653, 0.6446], ["Be", 0.9483, 0.5526, 0.0669], ["O", 0.9176, 0.5518, 0.4153], ["Be", 0.0088, 0.7117, 0.14], ["Be", 0.96, 0.3327, 0.1662], ["Be", 0.5649, 0.7421, 0.6393], ["Be", 0.4372, 0.5392, 0.4472], ["Be", 0.1423, 0.8882, 0.989], ["N", 0.147, 0.441, 0.4348], ["O", 0.7362, 0.8213, 0.1447], ["O", 0.9915, 0.8725, 0.9574], ["Ba", 0.2923, 0.6275, 0.6864], ["O", 0.7954, 0.2047, 0.0085], ["Be", 0.452, 0.2625, 0.7703], ["O", 0.7467, 0.3895, 0.4296], ["O", 0.7666, 0.1909, 0.2401], ["O", 0.5429, 0.4785, 0.3402], ["O", 0.4098, 0.2582, 0.6402], ["O", 0.9156, 0.7644, 0.6208], ["O", 0.1746, 0.9509, 0.8691], ["Be", 0.8843, 0.074, 0.693], ["Ba", 0.099, 0.1891, 0.4298], ["Be", 0.5104, 0.3295, 0.3486], ["O", 0.2211, 0.7782, 0.026], ["Be", 0.6902, 0.1599, 0.7263], ["Be", 0.7937, 0.3385, 0.0144], ["Be", 0.2316, 0.4623, 0.3196], ["O", 0.9919, 0.9744, 0.7256], ["Be", 0.7978, 0.7285, 0.704], ["Be", 0.77, 0.4964, 0.0988], ["O", 0.613, 0.0462, 0.7193], ["O", 0.978, 0.5975, 0.2026], ["O", 0.5057, 0.529, 0.9103], ["Be", 0.8272, 0.268, 0.3456], ["O", 0.3379, 0.558, 0.3339], ["Be", 0.0317, 0.9829, 0.8675], ["O", 0.2447, 0.8662, 0.6579], ["O", 0.8121, 0.6109, 0.0162], ["O", 0.8578, 0.0067, 0.1195], ["N", 0.0099, 0.1996, 0.1451], ["Be", 0.3728, 0.4861, 0.9745], ["O", 0.9682, 0.8301, 0.1941], ["O", 0.0403, 0.6478, 0.0054], ["O", 0.2584, 0.5521, 0.9246], ["Be", 0.293, 0.8848, 0.37], ["O", 0.7541, 0.5246, 0.2383], ["Be", 0.8563, 0.4556, 0.4878], ["O", 0.3335, 0.2145, 0.8254], ["Be", 0.3424, 0.0455, 0.4284], ["Be", 0.5004, 0.7046, 0.1067], ["N", 0.9024, 0.4154, 0.0613], ["O", 0.8858, 0.6594, 0.8098], ["O", 0.8589, 0.182, 0.4528], ["O", 0.5791, 0.3035, 0.8162], ["Be", 0.8616, 0.1481, 0.1343], ["Be", 0.5592, 0.5164, 0.0498], ["Be", 0.4556, 0.5535, 0.2486], ["Be", 0.8418, 0.8991, 0.2106]]}, "run_times": ["r²SCAN and HSE06 on the channel in our DFT code, 2 runs (3 to 12 atoms): 10 to 58 s each on 16 vCPUs (AMD EPYC).", "melt, quench and vibrations of the glass with PET-MAD, 6 runs (143 atoms): 3,518 to 4,256 s each on 4 vCPUs (AMD EPYC).", "r²SCAN relaxation of the glass in our DFT code, 6 runs (143 atoms): 93 to 557 s each on 16 vCPUs (AMD EPYC, Intel Xeon).", "levels of the glass in our DFT code, once with HSE06 and twice with dielectric-dependent PBE0, 6 runs (143 atoms): 152 to 284 s each on 16 vCPUs (AMD EPYC, Intel Xeon).", "melt and quench of the film with PET-MAD, 16 runs (184 atoms): 2,862 to 7,077 s each on 4 vCPUs (AMD EPYC).", "relaxation of the sheet on the film with PET-MAD and D3, 16 runs (220 atoms): 398 to 995 s each on 4 vCPUs (AMD EPYC, Intel Xeon).", "r²SCAN+rVV10 relaxation of the stack in our DFT code, 16 runs (220 atoms): 69 to 180 s each on 16 vCPUs (AMD EPYC, Intel Xeon)."]}